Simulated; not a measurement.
{"formula": "Rb2Hf6O13", "space_group": "C2/m", "property": "relaxed structure and formation energy", "method": {"name": "r²SCAN", "program": "dft", "known_error": "On oxides and halides in our tests, it missed measured formation enthalpies by 0.07 eV per atom and volumes by 1% on average. Its competing phases and elements may have used any of our builds. Put on one zero, their energies agreed within 0.13 meV per atom in nine of ten, but about one magnetic run in fifty ended in another state."}, "notes": ["A learned potential took the relaxation's first steps, and DFT finished it. No distortion of lower symmetry was looked for, except any that an order of spins or orbitals brings, so the crystal may be unstable against one.", "The values with spin–orbit coupling rest on a further run, with no atom moved. All the others leave it out.", "The hull is built from a list of measured and predicted phases of these elements, in the same method. Most of those were relaxed by a learned potential and then loosely by DFT, which in a few left the potential's cell as it was.", "In our tests the cohesive energies of 22 transition metals missed by 0.4 eV per atom on average, and a compound carries its elements' errors in proportion.", "A label such as Hf1 counts that element's sites, in the structure's order.", "The formation energy is relative to bcc Rb, hcp Hf and O₂ molecules.", "Our list of phases has no other structure of this formula, so none was compared.", "The gap in r²SCAN is typically 20 to 30% too narrow, by our tests."], "values": {"formation_energy_eV_per_atom": -3.488, "energy_above_hull_meV_per_atom": 11, "cohesive_energy_eV_per_atom": 7.14, "band_gap_eV": 5.17, "gap_is_direct": false, "least_direct_gap_eV": 5.45, "density_g_per_cm3": 7.38, "volume_Å3_per_atom": 15.54, "magnetic_order": "none", "formation_energy_with_spin_orbit_eV_per_atom": -3.485, "band_gap_with_spin_orbit_eV": 5.17, "least_direct_gap_with_spin_orbit_eV": 5.44, "dimensions_of_bonding": 3, "is_polar": false, "nearest_neighbours_Å": {"Hf–O": 1.92, "Rb–O": 2.86}, "neighbours": {"Rb": "8 O at 2.86 to 3.34 Å [3 more O at 3.65 to 3.74 Å]", "Hf1": "6 O (5 at 1.98 to 2.10 and 1 at 2.35 Å) [HfO₆ octahedron, uneven bonds, angles 75 to 106°]", "Hf2 and Hf3": "6 O at 1.92 to 2.40 Å [HfO₆ octahedron, uneven bonds, angles 76 to 110°]", "O1": "2 Hf at 1.98 Å (180° apart) and 4 Rb at 3.34 Å", "O2 and O3": "2 Hf at 1.94 to 2.10 Å (111 to 113° apart) and 2 Rb at 2.86 to 2.96 Å", "O4": "2 Hf at 1.92 and 2.05 Å (169° apart) and 2 Rb at 3.14 Å", "O5 and O6": "4 Hf at 2.09 to 2.40 Å", "O7": "3 Hf (2 at 2.08 and 1 at 2.16 Å)"}, "shortest_distances_of_other_pairs_Å": {"Hf–Hf": 3.32, "Rb–Hf": 3.74, "Rb–Rb": 4.0}, "lowest_mixture_of_other_formulas": [{"formula": "Rb2Hf3O7", "space_group": "Pnma", "share_of_atoms": 0.571, "formation_energy_eV_per_atom": -3.273, "structure_is_by_analogy": true}, {"formula": "HfO2", "space_group": "P2_1/c", "share_of_atoms": 0.429, "formation_energy_eV_per_atom": -3.802, "structure_is_from": "the Materials Project"}], "energy_above_that_mixture_meV_per_atom": 11}, "structure": {"cell": {"a": 16.953, "b": 3.996, "c": 9.759, "beta": 99.25}, "sites": [["Rb", "4i", 0.4562, 0, 0.252], ["Hf", "4i", 0.1129, 0, 0.0934], ["Hf", "4i", 0.1714, 0, 0.4349], ["Hf", "4i", 0.2322, 0, 0.7773], ["O", "2a", 0, 0, 0], ["O", "4i", 0.0784, 0, 0.2903], ["O", "4i", 0.1382, 0, 0.6188], ["O", "4i", 0.165, 0, 0.9182], ["O", "4i", 0.2363, 0, 0.2436], ["O", "4i", 0.2934, 0, 0.5724], ["O", "4i", 0.3548, 0, 0.8823]], "relaxed_in": "r²SCAN", "before_relaxation": {"source": "a guess, made by putting other elements into another crystal's structure, and relaxing or resizing it with learned potentials", "space_group": "C2/m", "cell": {"a": 17.001, "b": 4.001, "c": 9.77, "beta": 99.72}, "sites": [["Rb", "4i", 0.4573, 0, 0.2514], ["Hf", "4i", 0.1134, 0, 0.0919], ["Hf", "4i", 0.1711, 0, 0.4339], ["Hf", "4i", 0.2317, 0, 0.7768], ["O", "2a", 0, 0, 0], ["O", "4i", 0.0786, 0, 0.2876], ["O", "4i", 0.1379, 0, 0.6173], ["O", "4i", 0.1642, 0, 0.9164], ["O", "4i", 0.2366, 0, 0.2432], ["O", "4i", 0.2934, 0, 0.573], ["O", "4i", 0.354, 0, 0.8827]]}}, "notes_on_the_results": {"notes": ["Through its 6 O, Hf1 shares edges with 3 Hf, and corners with 4 Hf (Hf–O–Hf 149 to 180°). Through its 6 O, Hf2 shares edges with 6 Hf, and corners with 2 Hf (Hf–O–Hf 146°). Through its 6 O, Hf3 shares edges with 5 Hf, and corners with 3 Hf (Hf–O–Hf 147 to 169°). That count leaves out Rb.", "The relaxed crystal is itself among the listed phases, one built by analogy with a form of Rb₂Ti₆O₁₃.", "No moments survive from a start with parallel spins.", "The band gap is indirect, from the zone-boundary point k = (0.5, 0.5, 0) to Γ. The least direct gap lies at Γ. Here k is in the reciprocal axes of the conventional cell."]}, "run_times": {"relaxation_and_ground_state": ["The learned potential PET-MAD, first guess at the structure, which DFT may not use (21 atoms): 10 s on 4 vCPUs (AMD EPYC).", "r²SCAN single point, 2 runs (21 atoms): 16 s (25 k-points) and 39 s (36 k-points, spin-polarised) on 4 vCPUs (Intel Xeon).", "r²SCAN single point (21 atoms, 120 k-points): 5 s on 16 vCPUs (AMD EPYC).", "r²SCAN relaxation (21 atoms, 36 k-points, 6 steps): 14 s on 16 vCPUs (Intel Xeon).", "r²SCAN single point with band energies, 2 runs (21 atoms, 36 k-points): 13 s (bands at 21 k-points) and 17 s (bands at 61 k-points) on 16 vCPUs (Intel Xeon).", "r²SCAN single point with band energies (21 atoms, 36 k-points, bands at 11 k-points): 22 s on 4 vCPUs (Intel Xeon).", "r²SCAN+SOC single point with band energies (21 atoms, 25 k-points, bands at 11 k-points): 27 s on 16 vCPUs (Intel Xeon).", "Together these used 26 vCPU-minutes."]}}